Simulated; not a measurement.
{"formula": "CrRhAs2", "space_group": "Pmc2_1", "property": "electric field gradients and quadrupole couplings", "method": {"name": "r²SCAN", "program": "dft", "known_error": "In our tests on 74 crystals, none a known magnet or with a U, 83 quadrupole couplings lay typically 10% from the measured ones, but small ones can be far off, and in four salts with nearly degenerate d orbitals Fe's Mössbauer splittings were mostly 1.6 to 3 times too large."}, "notes": ["The gradients are for atoms at rest. Vzz is the tensor's principal value of largest size. A coupling is the size of eQVzz/h, for the isotope's tabulated quadrupole moment Q (Stone, IAEA, INDC(NDS)-0833, 2021). A site's number counts its element's sites in the structure's order.", "The gradients are those of the magnetic state, whose order, uneven filling of the orbitals or slight distortion can give a site a gradient or an asymmetry that the structure's symmetry forbids. Where it makes a site's atoms differ, the largest is given. An NQR line leaves out the hyperfine field of that order, which would split it.", "The remaining notes are on the crystal's structure and ground state.", "r²SCAN puts the magnetic metals Cr, Fe and Co too low in energy beside many of their compounds, so one that has been made can seem unstable, most of all where that element is among its competing phases.", "r²SCAN can give a metal moments that are too large, or that the real one lacks, and can choose the wrong order."], "caution": "Some of these results are doubtful; see the notes after them.", "structure": {"cell": {"a": 3.617, "b": 6.107, "c": 5.672}, "sites": [["Cr", "2a", 0, 0.0495, 0], ["Rh", "2b", 0.5, 0.4516, 0.0098], ["As", "2a", 0, 0.3356, 0.3019], ["As", "2b", 0.5, 0.163, 0.7054]], "relaxed_in": "r²SCAN", "starting_structure": "a calculated one from the Open Quantum Materials Database"}, "values": {"sites": {"Cr": {"Vzz_1e21_V_per_m2": -1.13, "asymmetry": 0.1, "isotope": "53Cr", "quadrupole_coupling_size_MHz": 4.1, "highest_NQR_line_MHz": 2.05}, "Rh": {"Vzz_1e21_V_per_m2": -1.41, "asymmetry": 0.29}, "As1": {"Vzz_1e21_V_per_m2": -8.5, "asymmetry": 0.17, "Vzz_axis": "at 15° to its shortest bond (to Cr)", "isotope": "75As", "quadrupole_coupling_size_MHz": 64.0, "highest_NQR_line_MHz": 32.1}, "As2": {"Vzz_1e21_V_per_m2": 11.3, "asymmetry": 0.14, "Vzz_axis": "at 82° to its shortest bond (to Rh)", "isotope": "75As", "quadrupole_coupling_size_MHz": 84.9, "highest_NQR_line_MHz": 42.6}}}, "ground_state": {"method": "r²SCAN", "program": "dft", "energy_above_hull_meV_per_atom": 49, "magnetic_order": "ferromagnetic"}, "notes_on_the_results": {"notes": ["By Löwdin's projections, As1's p orbital along the axis of Vzz holds 1.24 electrons, and the two across it 1.13 each on average; As2's p orbital along the axis of Vzz holds 1.13 electrons, and the two across it 1.26 each on average. These counts move charge from anions to cations, so they compare only between sites with like neighbours, and to about 0.03 electron. In our tests an imbalance of under 0.2 electron followed the gradient poorly.", "At Cr and Rh, a coarser mesh of k-points may change the gradient by up to a quarter, or by 0.04 × 10²¹ V/m² where it is small."]}, "run_times": {"this_property": ["r²SCAN single point with electric field gradients, 2 runs (8 atoms, spin-polarised): 67 s (1,456 k-points) and 4.1 min (3,192 k-points) on 16 vCPUs.", "r²SCAN single point (8 atoms, 672 k-points, spin-polarised): 1.7 min on 16 vCPUs (Intel Xeon).", "Together these used 1.8 vCPU-hours."]}}